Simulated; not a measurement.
{"formula": "Sc6Ag5Zn", "space_group": "Immm", "property": "electric field gradients and quadrupole couplings", "method": {"name": "r²SCAN", "program": "dft", "known_error": "In our tests on 74 crystals, 83 quadrupole couplings of various elements lay typically 10% from the measured ones, and within 25% four times in five, though small ones can be far off."}, "notes": ["The gradients are for atoms at rest. Vzz is the tensor's principal value of largest size. A coupling is the size of eQVzz/h, for the isotope's tabulated quadrupole moment Q (Stone, IAEA, INDC(NDS)-0833, 2021). A site's number counts its element's sites in the structure's order."], "caution": "Some of these results are doubtful; see the notes after them.", "values": {"sites": {"Sc1": {"Vzz_1e21_V_per_m2": -0.2, "asymmetry": 0.08, "Vzz_axis": "along c", "isotope": "45Sc", "quadrupole_coupling_size_MHz": 1.09, "highest_NQR_line_MHz": 0.233}, "Sc2": {"Vzz_1e21_V_per_m2": 0.16, "asymmetry": 0.17, "Vzz_axis": "along its bonds to Ag and Zn", "isotope": "45Sc", "quadrupole_coupling_size_MHz": 0.874, "highest_NQR_line_MHz": 0.187}, "Ag1": {"Vzz_1e21_V_per_m2": -1.55, "asymmetry": 0.03}, "Ag2": {"Vzz_1e21_V_per_m2": null}, "Ag3": {"Vzz_1e21_V_per_m2": 0.69, "asymmetry": 0.25}, "Zn": {"Vzz_1e21_V_per_m2": 0.41, "asymmetry": 0.91, "isotope": "67Zn", "quadrupole_coupling_size_MHz": 1.2, "highest_NQR_line_MHz": 0.323}}}, "structure": {"cell": {"a": 4.815, "b": 6.79, "c": 14.463}, "sites": [["Sc", "4g", 0, 0.2536, 0], ["Sc", "8l", 0, 0.2482, 0.3347], ["Ag", "2b", 0, 0.5, 0.5], ["Ag", "4i", 0, 0, 0.1664], ["Ag", "4j", 0.5, 0, 0.3337], ["Zn", "2c", 0.5, 0.5, 0]], "relaxed_in": "r²SCAN", "starting_structure": "a calculated one from the Alexandria database"}, "ground_state": {"method": "r²SCAN", "program": "dft", "energy_above_hull_meV_per_atom": 3, "magnetic_order": "none"}, "notes_on_the_results": {"notes": ["In 10²¹ V/m², Vzz comes out as −0.26 (asymmetry 0.20) at Ag2. That isn't given as a value, since it changes much with the k-points.", "At Sc1, a coarser mesh of k-points changes the gradient by 13%.", "At Sc2, a coarser mesh of k-points changes the gradient by 22%.", "At Ag1, Ag3 and Zn, a coarser mesh of k-points may change the gradient by up to a quarter, or by 0.04 × 10²¹ V/m² where it is small.", "Where the asymmetry is near 1, Vzz's sign and axis say little."]}, "run_times": {"this_property": ["r²SCAN single point with electric field gradients, 2 runs (12 atoms): 14 s (432 k-points) and 25 s (960 k-points) on 16 vCPUs (Intel Xeon)."]}}